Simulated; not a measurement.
{"formula": "Rh2Pt4Cu3", "space_group": "C2/m", "property": "electric field gradients and quadrupole couplings", "method": {"name": "r²SCAN", "program": "dft", "known_error": "These runs use the DFT code's usual PAW data, as the ground state did."}, "notes": ["The gradients are for atoms at rest. Vzz is the tensor's principal value of largest size. A coupling is the size of eQVzz/h, for the isotope's tabulated quadrupole moment Q (Stone, IAEA, INDC(NDS)-0833, 2021). A site's number counts its element's sites in the structure's order.", "Spin–orbit coupling is left out, which can move the gradients at and beside Pt. In our tests it moved some heavy elements' by next to nothing, and Bi's in Bi₂Se₃ by over half.", "At Rh, Cu1 and Cu2, a coarser mesh of k-points may change the gradient by up to a quarter, or by 0.04 × 10²¹ V/m² where it is small.", "The gradients are those of the magnetic state, whose order, uneven filling of the orbitals or slight distortion can give a site a gradient or an asymmetry that the structure's symmetry forbids. Where it makes a site's atoms differ, the largest is given. An NQR line leaves out the hyperfine field of that order, which would split it.", "The remaining notes are on the crystal's structure and ground state.", "The magnetic orders were compared without spin–orbit coupling, which is strong on Rh, and can change which is lowest."], "caution": "The crystal's structure or ground state is in some doubt; see the notes after the results.", "values": {"sites": {"Rh": {"Vzz_1e21_V_per_m2": 2.1, "asymmetry": 0.47}, "Pt1": {"Vzz_1e21_V_per_m2": -3.61, "asymmetry": 0.75, "Vzz_axis": "along a"}, "Pt2": {"Vzz_1e21_V_per_m2": -2.57, "asymmetry": 0.72, "Vzz_axis": "along b (towards a neighbouring Pt)"}, "Cu1": {"Vzz_1e21_V_per_m2": 1.98, "asymmetry": 0.77, "isotope": "63Cu", "quadrupole_coupling_size_MHz": 10.5, "highest_NQR_line_MHz": 5.76}, "Cu2": {"Vzz_1e21_V_per_m2": -1.11, "asymmetry": 0.05, "isotope": "63Cu", "quadrupole_coupling_size_MHz": 5.92, "highest_NQR_line_MHz": 2.96}}}, "structure": {"cell": {"a": 13.826, "b": 2.723, "c": 6.618, "beta": 92.22}, "sites": [["Rh", "4i", 0.3346, 0, 0.0023], ["Pt", "4i", 0.2242, 0, 0.3289], ["Pt", "4i", 0.4503, 0, 0.6746], ["Cu", "2a", 0, 0, 0], ["Cu", "4i", 0.1104, 0, 0.6648]], "relaxed_in": "r²SCAN", "starting_structure": "a calculated one from the Alexandria database"}, "ground_state": {"method": "r²SCAN", "program": "dft", "energy_above_hull_meV_per_atom": 84, "magnetic_order": "antiferromagnetic", "kind_of_order_is_decided_in_this_method": false}, "notes_on_the_results": {"notes": ["By Löwdin's projections in the DFT code, Pt1's d orbitals hold 8.95 electrons, and dxy + dx²−y² − (dxz + dyz)/2 − dz² is −0.15, with z along the axis of Vzz; Pt2's d orbitals hold 9.09 electrons, and dxy + dx²−y² − (dxz + dyz)/2 − dz² is +0.05, with z along the axis of Vzz. These counts move charge from anions to cations, so they compare only between sites with like neighbours, and to about 0.03 electron. A positive imbalance makes Vzz more positive, but uneven p orbitals, which aren't counted, often outweigh it.", "The gradient at Pt1 and Pt2 is what is left of large parts that cancel.", "We haven't compared a gradient at Pt1 and Pt2 with measurement, so the known error doesn't cover it.", "The remaining notes are on the crystal's structure and ground state.", "The magnetic order is undecided, since the lowest states are too close to rank with confidence. Only some starts reach its moments, and DFT often gives such a metal moments that the real one lacks, so this one's may not be real.", "Spin–orbit coupling takes the ground state's largest spin moment from 0.49 to 0.26 μB."]}, "run_times": {"this_property": ["r²SCAN single point with electric field gradients (18 atoms, 768 k-points, spin-polarised): 3.6 min on 16 vCPUs (Intel Xeon).", "r²SCAN single point with electric field gradients on a coarser k-mesh as a check (18 atoms, 360 k-points, spin-polarised): 2.8 min on 16 vCPUs (Intel Xeon).", "r²SCAN single point (18 atoms, 360 k-points, spin-polarised): 3.0 min on 16 vCPUs (Intel Xeon).", "Together these used 2.5 vCPU-hours."]}}